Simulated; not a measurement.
{"formula": "RbK2Pb2F7", "space_group": "C2/m", "property": "relaxed structure and formation energy", "method": {"name": "r²SCAN", "program": "dft", "known_error": "On oxides and halides in our tests, it missed measured formation enthalpies by 0.07 eV per atom and volumes by 1% on average. Its competing phases and elements may have used any of our builds. Put on one zero, their energies agreed within 0.13 meV per atom in nine of ten, but about one magnetic run in fifty ended in another state."}, "notes": ["The values with spin–orbit coupling rest on a further run, with no atom moved. All the others leave it out. In our tests on four compounds of Pb, formation energies lay 0.12 eV per atom below measured enthalpies on average without the coupling, and 0.03 below with it.", "The hull is built from a list of measured and predicted phases of these elements, in the same method. Most of those were relaxed by a learned potential and then loosely by DFT, which in a few left the potential's cell as it was.", "Without spin–orbit coupling, which lowers free atoms of Tl, Pb, Bi and Po, the cohesive energy is too high.", "A label such as F1 counts that element's sites, in the structure's order.", "The formation energy is relative to bcc Rb, bcc K, fcc Pb and F₂ molecules.", "Our list of phases has no other structure of this formula, so none was compared.", "Without spin–orbit coupling, the gap in r²SCAN of a halide of Tl or Pb is typically about 10% too narrow.", "With spin–orbit coupling a gap in r²SCAN is usually too narrow, so it needn't be nearer the real one than the gap without."], "values": {"formation_energy_eV_per_atom": -2.68, "energy_above_hull_meV_per_atom": 67, "cohesive_energy_eV_per_atom": 3.87, "band_gap_eV": 4.33, "gap_is_direct": false, "least_direct_gap_eV": 4.92, "density_g_per_cm3": 4.68, "volume_Å3_per_atom": 21.04, "magnetic_order": "none", "formation_energy_with_spin_orbit_eV_per_atom": -2.622, "band_gap_with_spin_orbit_eV": 3.99, "least_direct_gap_with_spin_orbit_eV": 4.07, "dimensions_of_bonding": 3, "is_polar": false, "nearest_neighbours_Å": {"Pb–F": 2.3, "K–F": 2.54, "Rb–F": 2.9}, "neighbours": {"Rb": "8 F (2 at 2.90, 4 at 3.00 and 2 at 3.67 Å) [4 more F at 3.81 Å]", "K": "5 F (4 at 2.54 to 2.73 and 1 at 3.10 Å) [4 more F at 3.62 to 3.69 Å]", "Pb": "6 F at 2.30 to 2.54 Å", "F1": "2 Pb at 2.45 Å (180° apart) and 4 Rb (2 at 2.90 and 2 at 3.67 Å)", "F2": "1 Pb at 2.37 Å and 3 K (1 at 2.54, 1 at 2.73 and 1 at 3.10 Å)", "F3": "2 Pb at 2.30 and 2.54 Å, 1 K at 2.70 Å and 1 Rb at 3.00 Å"}, "shortest_distances_of_other_pairs_Å": {"K–Pb": 3.55, "Rb–Pb": 3.75, "K–K": 3.93}, "lowest_mixture_of_other_formulas": [{"formula": "KPbF3", "space_group": "R-3", "share_of_atoms": 0.417, "formation_energy_eV_per_atom": -2.714, "structure_is_from": "our own calculations"}, {"formula": "RbPbF3", "space_group": "Pnma", "share_of_atoms": 0.417, "formation_energy_eV_per_atom": -2.706, "structure_is_by_analogy": true}, {"formula": "KF", "space_group": "Fm-3m", "share_of_atoms": 0.167, "formation_energy_eV_per_atom": -2.929, "structure_is_from": "the Materials Project"}], "energy_above_that_mixture_meV_per_atom": 67}, "structure": {"cell": {"a": 5.799, "b": 7.34, "c": 12.19, "beta": 103.31}, "sites": [["Rb", "2a", 0, 0, 0], ["K", "4i", 0.1766, 0, 0.3805], ["Pb", "4i", 0.4101, 0, 0.7932], ["F", "2b", 0, 0.5, 0], ["F", "4i", 0.2793, 0, 0.5943], ["F", "8j", 0.0911, 0.1843, 0.7947]], "relaxed_in": "r²SCAN", "before_relaxation": {"source": "a calculated one from the Alexandria database", "space_group": "C2/m", "cell": {"a": 6.644, "b": 7.04, "c": 12.034, "beta": 103.63}, "sites": [["Rb", "2a", 0, 0, 0], ["K", "4i", 0.136, 0, 0.3734], ["Pb", "4i", 0.4002, 0, 0.7913], ["F", "2b", 0, 0.5, 0], ["F", "4i", 0.2488, 0, 0.5892], ["F", "8j", 0.1225, 0.2109, 0.7999]]}}, "notes_on_the_results": {"notes": ["DFT reaches this structure both by itself and after a learned potential has taken the relaxation's first steps. No distortion of lower symmetry was looked for, except any that an order of spins or orbitals brings, so the crystal may be unstable against one.", "Through its 6 F, Pb shares corners with 5 Pb (Pb–F–Pb 150 to 180°). That count leaves out Rb and K.", "No moments survive from a start with parallel spins.", "The band gap is indirect, from the zone-boundary point k = (0, 1, 0) to Γ. The least direct gap lies at the zone-boundary point k = (0.5, 0.5, 0). Here k is in the reciprocal axes of the conventional cell."]}, "run_times": {"relaxation_and_ground_state": ["The learned potential PET-MAD, first guess at the structure, which DFT may not use (12 atoms): 12 s on 4 vCPUs (AMD EPYC).", "r²SCAN single point, 4 runs (12 atoms): from 10 s (32 k-points) to 24 s (147 k-points) on 4 vCPUs (Intel Xeon), summing to 78 s.", "r²SCAN relaxation (12 atoms, 45 k-points, 7 steps): 10 s on 16 vCPUs (Intel Xeon).", "r²SCAN relaxation, 2 runs (12 atoms): 13 s (32 k-points, 2 steps) and 25 s (24 k-points, 8 steps) on 4 vCPUs (Intel Xeon).", "r²SCAN single point with band energies (12 atoms, 45 k-points, bands at 94 k-points): 11 s on 16 vCPUs (Intel Xeon).", "r²SCAN single point with band energies (12 atoms, 45 k-points, bands at 47 k-points): 23 s on 4 vCPUs (Intel Xeon).", "r²SCAN+SOC single point with band energies, 2 runs (12 atoms, 32 k-points): 7 s (bands at 10 k-points) and 13 s (with a search for the band edges over many further k-points) on 16 vCPUs (Intel Xeon).", "Together these used 21 vCPU-minutes."]}}